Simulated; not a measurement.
{"formula": "Ta6Mo", "space_group": "C2/m", "property": "optical response and colour of a metal", "method": {"name": "r²SCAN", "program": "dft", "known_error": "In our tests on 21 metals, its reflectance near 633 nm missed the measured one by 4 percentage points in the median, but by 19 to 28 in copper, TiN and AuAl₂, and in an earlier test by 38 in VN."}, "notes": ["The spectrum is that of independent particles, without local fields or spin–orbit coupling. The free electrons' damping isn't calculated, but taken as 0.1 eV. The transitions between bands are smeared by 0.1 eV, and their lifetimes, which would smooth peaks and dips, are left out.", "A reflectance is a flat surface's at normal incidence, and the colour is that of its mirror reflection in daylight. They and ε are means over polarisations. The film is free-standing and has that mean ε, and the sunlight is AM1.5G. The sphere is far smaller than the wavelength, and a value for a range is a mean over photon energy.", "The lowest plasmon is taken as the first energy at which ε₁ rises through zero with an ε₂ under 2, or under 5 if that zero is sharp. The strongest peak of energy loss can lie far higher. Over 8 eV ε₁ often grazes zero, so the plasmon can be many eV wide, and another zero could have counted. Its energy hasn't been tested against measurement."], "structure": {"cell": {"a": 10.389, "b": 3.258, "c": 7.384, "beta": 98.35}, "sites": [["Ta", "4i", 0.1429, 0, 0.4347], ["Ta", "4i", 0.2952, 0, 0.8605], ["Ta", "4i", 0.4283, 0, 0.2765], ["Mo", "2a", 0, 0, 0]], "relaxed_in": "r²SCAN", "starting_structure": "a calculated one from the Alexandria database"}, "values": {"unscreened_plasma_energy_of_free_electrons_eV": 6.44, "least_unscreened_plasma_energy_over_polarisations_eV": 5.39, "polarisation_of_plasmon_and_onset": "in the direction in which the crystal conducts best", "lowest_plasmon_eV": 22.93, "interband_onset_eV": null, "reflectance_percent": {"450 nm": 47, "550 nm": 47, "633 nm": 50, "650 nm": 51}, "permittivity_at_633_nm": {"ε1": -1.2, "ε2": 14}, "interband_ε2": {"0.5 eV": 95, "0.75 eV": 47, "1 eV": 24, "1.25 eV": 16, "1.5 eV": 12, "2 eV": 14, "3 eV": 18, "5 eV": 16}, "plasmonic_quality_−ε1/ε2_at_633_nm": 0.08, "colour_CIELAB": {"L*": 74, "a*": 2, "b*": 0, "C*": 2}, "sunlight_absorbed_by_an_opaque_piece_percent": 35, "daylight_through_a_10_nm_film_percent": 30, "width_of_hyperbolic_range_eV": 0.0, "absorption_of_a_small_sphere_in_water_um2_per_um3": {"400 to 700 nm": 15, "700 to 1350 nm": 5.2}, "mean_interband_ε2_from_800_to_2500_nm": 33}, "ground_state": {"method": "r²SCAN", "program": "dft", "energy_above_hull_meV_per_atom": 8, "magnetic_order": "none"}, "notes_on_the_results": {"notes": ["The free electrons' plasma energy is 6.44 eV (7.6 along b, 6.2 at 17° from c and 5.4 at 25° from a). The plasmon is given for light polarised in the direction in which the crystal conducts best. That polarisation's ε₁ first rises through zero at 2.10 eV, but with an ε₂ of 15 that is too damped to count as a plasmon. The lowest zero that is sharp, or has little loss, is the plasmon at 22.93 eV.", "Up to 8 eV, the mean ε₂ of the transitions between bands has local peaks of 18 at 3.1 eV and 18 at 5.6 eV. For light polarised in the direction in which the crystal conducts best, the ε₂ of the transitions between bands is already over 1 at 0.3 eV, the lowest energy that is looked at, so no onset is given. A clear window, in which it stays under 1 just above the plasmon, is looked for only where the plasmon lies under 5 eV.", "At 633 nm, depending on the polarisation, the reflectance runs from 48 to 51%, a contrast of 3 points.", "The absorption of a small sphere of it in water has no strong, clear peak between 0.5 and 5 eV, but rises to 30 μm² per μm³ by 5 eV. The sphere's plasmon needs ε₁ near −3.5 and a small ε₂.", "From 3.77 eV to 4.46 eV, ε₁ is negative for one polarisation and positive for another, and that is the widest of several such stretches. But to count as hyperbolic it has to be larger in size than ε₂ in both, and no such range is 0.05 eV wide. Within that stretch it comes nearest at 4.13 eV, where ε is −0.83 + 14i along b and 0.89 + 15i at 35° from a."]}, "run_times": {"this_property": ["r²SCAN single point with independent-particle optics (7 atoms, 480 k-points, 72 empty bands): 18 min on 4 vCPUs (AMD EPYC)."]}}